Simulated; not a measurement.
{"formula": "RbFeAs2O7", "space_group": "P-1", "property": "magnetic ground state among collinear orders", "method": {"name": "r²SCAN+U (U = 2.5 eV on Fe)", "program": "dft", "known_error": "On oxides and halides with a U in our tests, it told rightly whether a magnet has a net moment or is an antiferromagnet in 158 of 184, missed measured ordered moments by 0.3 μB on average, and gave an order to 10 of 11 that really have none. Its competing phases and elements may have used any of our builds. Put on one zero, their energies agreed within 0.13 meV per atom in nine of ten, but about one magnetic run in fifty ended in another state."}, "notes": ["The moments are spins alone, and a site's is that within a sphere whose radius is about 0.4 of its atom's shortest bond.", "A label such as O1 counts that element's sites, in the structure's order.", "In our tests on oxides, the gap in r²SCAN with a U missed measured ones by 0.5 eV on average, and was about as often too wide as too narrow."], "caution": "Some of these results are doubtful; see the notes after them.", "values": {"magnetic_order": "antiferromagnetic", "kind_of_order_is_decided_in_this_method": true, "net_moment_μB_per_formula_unit": 0.0, "site_moments_μB": {"Fe": [4.06, -4.06], "O1": [0.06, -0.06], "O2": [0.07, -0.07], "O4": [0.06, -0.06], "O5": [0.07, -0.07], "O6": [0.07, -0.07], "O7": [0.06, -0.06]}, "list_of_orders": [{"order": "the ground state's order (spins opposed in none of the Fe–Fe pairs at 5.06 Å, all at 5.26 Å, none at 5.43 Å and all at 5.53 Å)", "energy_meV_per_magnetic_atom": -16.0}, {"order": "spins opposed in all of the Fe–Fe pairs at 5.06 Å, none at 5.26 Å, none at 5.43 Å and all at 5.53 Å", "energy_meV_per_magnetic_atom": -16.0}, {"order": "spins opposed in all of the Fe–Fe pairs at 5.06 Å, none at 5.26 Å, all at 5.43 Å and none at 5.53 Å", "energy_meV_per_magnetic_atom": -13.7}, {"order": "spins opposed in none of the Fe–Fe pairs at 5.06 Å, all at 5.26 Å, all at 5.43 Å and none at 5.53 Å", "energy_meV_per_magnetic_atom": -13.7}, {"order": "parallel spins", "energy_meV_per_magnetic_atom": 0}]}, "structure": {"cell": {"a": 6.437, "b": 6.524, "c": 8.366, "alpha": 96.18, "beta": 103.36, "gamma": 103.98}, "sites": [["Rb", "1a", 0, 0, 0], ["Rb", "1b", 0, 0, 0.5], ["Fe", "2i", 0.3766, 0.6894, 0.2259], ["As", "2i", 0.1763, 0.4697, 0.8111], ["As", "2i", 0.4876, 0.2456, 0.3343], ["O", "2i", 0.0845, 0.6806, 0.2754], ["O", "2i", 0.2156, 0.647, 0.9809], ["O", "2i", 0.2344, 0.6214, 0.6544], ["O", "2i", 0.3207, 0.3733, 0.226], ["O", "2i", 0.3308, 0.296, 0.8258], ["O", "2i", 0.4323, 1.0024, 0.2229], ["O", "2i", 0.461, 0.2436, 0.5274]], "relaxed_in": "r²SCAN+U (U = 2.5 eV on Fe)", "starting_structure": "a guess, made by putting other elements into another crystal's structure, and relaxing or resizing it with learned potentials"}, "ground_state": {"method": "r²SCAN+U", "program": "dft", "energy_above_hull_meV_per_atom": 0}, "notes_on_the_results": {"notes": ["By their coarse meshes of k-points, the list's energies can be several meV off.", "Spins are parallel out to 5.06 Å, and opposed in all of the Fe–Fe pairs at 5.26 Å and in none at 5.43 Å. The spins form (111) layers 1.3 to 1.8 Å apart, two up and two down.", "This is the lowest state found from 17 collinear starts. The list's distances and energies, per Fe, are from rougher runs with fewer k-points, on the structure relaxed from parallel spins. With the full k-points, and relaxed only where that promised a gain, this state lies 16.0 meV per Fe below parallel spins. Relaxing this order promised next to no gain, so its structure is the one to which the parallel start relaxed. The list leaves out further states, from −11.2 up."]}}